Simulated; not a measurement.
{"title": "First ligand exchange, on β-Si₃N₄(0001) with 6.0 NH₂ and 6.0 NH per nm²: SiMe₃(NHSiMe₃) binds at N–H and loses NHSiMe₃ as SiMe₃(NH₂)", "sort": "first ligand exchange", "process": "Steps of this sort occur in a precursor's half-cycle of atomic layer deposition. These molecules and this surface are one of many combinations that were calculated for comparison, and need not be a working process.", "equation": "N–H* + SiMe₃(NHSiMe₃) → N–SiMe₃* + SiMe₃(NH₂)", "notation": "A star marks what is bound to the surface. Me is methyl, NHSiMe₃ is trimethylsilylamido and NH₂ is amido.", "surface": "β-Si₃N₄(0001) with 6.0 NH₂ and 6.0 NH per nm²", "molecules": ["SiMe₃(NHSiMe₃), hexamethyldisilazane (HMDS)", "SiMe₃(NH₂), aminotrimethylsilane"], "series": [{"series": "on several surfaces: SiMe₃(NHSiMe₃) binds at X–H and loses NHSiMe₃ as SiMe₃(NH₂)", "what_changes": "the surface", "here": "β-Si₃N₄(0001) with 6.0 NH₂ and 6.0 NH per nm²"}, {"series": "on β-Si₃N₄(0001) with 6.0 NH₂ and 6.0 NH per nm²: SiMe₃L binds at N–H and loses L as HL", "what_changes": "the ligand L", "here": "NHSiMe₃"}, {"series": "on β-Si₃N₄(0001) with 6.0 NH₂ and 6.0 NH per nm²: SiMe₃(NHSiMe₃) binds at N–H and loses L as HL", "what_changes": "which ligand L reacts", "here": "NHSiMe₃"}], "method": {"slab": "The slab was cut from the bulk crystal, with five atomic planes. Its lowest layers are held at the bulk's places, and their cut bonds are capped with H. Its top was annealed with the learned potential PET-MAD-S 1.6, and r²SCAN+rVV10 then chose among several forms. The cell has r²SCAN+rVV10's own lattice constants. The crystal's own narrow channels run straight through the slab, to its held back. For this record DFT relaxed all but the 60 held atoms of the slab's 159 (Si₄₅N₆₉H₄₅), in a periodic cell of 13.16 by 13.16 Å at 120° (1.50 nm²) that is 27.5 Å high.", "dft": "Plane-wave PAW DFT in our DFT code, with a cutoff of 510 eV (around which the plane waves fade out), the Γ point alone, Gaussian smearing of 0.01 eV and a dipole correction. Each gas is one molecule in a box, at the same cutoff. Structures were converged on r²SCAN+rVV10's own forces, to 0.03 eV/Å unless a doubt says otherwise, by our optimiser, in which a learned potential only chooses the next point. Each energy is then a single point with a search for lower electronic states, magnetic ones included. The values in HSE06-D3(BJ), rev-vdW-DF2, RPBE and ωB97M-V are such single points on r²SCAN+rVV10's structures, and not those methods' own minima or saddles. RPBE has no dispersion term, so can put a state that dispersion binds, as it does a large adsorbed molecule, far too high.", "search": "Paths were searched with the potential PET-MAD (PET-MAD-S 1.6, learned from r²SCAN without spin), with D3(BJ) added. From 4 choices of reacting atoms it relaxed 224 poses with the bonds half made, tried to climb from 33 of them to saddles, and drove the bonds from 20 other starts, and found 31 paths, repeats included. The choices were of these sorts: at an NH₂ bonded to one Si, with that group's own hydrogen; at an NH bonded to two Si, with that group's own hydrogen; at an NH₂ bonded to one Si, whose proton is passed on by an NH bonded to two Si; at an NH bonded to two Si, whose proton is passed on by an NH₂ bonded to one Si. A second learned potential made 184 further searches for saddles and relaxed 200 poses of the adsorbed gas. The path that is given began as the second potential's proposal. 8 of the lowest paths were then tried in DFT. The record gives one that runs downhill from the gas if there is one, and otherwise the lowest, preferring those without side reactions. Each saddle has a negative curvature in DFT, and was followed down on both sides. A lower path, or another reaction altogether, may exist. Any barrier between the gas and the path's start wasn't searched for in DFT.", "clusters": "A value “on a cluster” is the slab's in ωB97M-V, plus the named method's less ωB97M-V's on C6H24N2Si3, which is cut from each structure around the reacting atoms, with H on its 3 cut bonds. A gas is its own cluster. Those runs are our DFT code's, all-electron and scalar-relativistic, with the functionals in x2c-TZVPPall with added diffuse functions, and with no counterpoise correction. CCSD(T) is on restricted Hartree–Fock orbitals, with a frozen core and frozen natural orbitals, in x2c-TZVPPall, and MP2 adds the step to x2c-QZVPPall with diffuse functions, without extrapolating. Whatever the cluster leaves out, such as most of a molecule's binding by dispersion, stays the hybrid's. As a test of the cut, the change from r²SCAN+rVV10 to ωB97M-V in the barrier differs by 0.06 eV between cluster and slab, or 3% of that value.", "zero_point_terms": "They are harmonic, from the vibrations of 20 atoms at and around the reacting bonds, with all the others held. Each is for r²SCAN+rVV10's own states, and needn't suit a method whose value is between others. None is given for a value whose free molecule isn't wholly among those atoms.", "warnings": "The optimiser's points go through the program's interface for dynamics, which can warn of a trajectory's energy whenever the search jumps to an unrelated structure. A real change of electronic state at a given structure shows against its single point, and is then listed as a doubt."}, "known_errors": ["This sort of step missed our check against measurements. Against 4 measured apparent activation energies, of silanes with silica's OH and of water with Al–CH₃, with zero-point terms added, r²SCAN+rVV10 was off by 0.27 eV on average (31% of their mean size), and too low in 2. On the same structures the error was 0.26 eV (30%) in HSE06-D3(BJ), 0.28 eV (33%) in rev-vdW-DF2, 0.48 eV (56%) in RPBE. Of 5 differences over 0.3 eV between those cases, r²SCAN+rVV10 had the right sign in 3, and was off by 0.45 eV (55%) on average. One reference was measured in supercritical CO₂, and one is our slope through two measured rates. No barrier of a metal precursor, or on a nitride, was checked. As a rough test of energies, one molecule's ligand exchanges in r²SCAN+rVV10 released this share of a whole cycle's measured heat, which includes the film's condensation: 72% for Al₂O₃.", "In 97 random steps of this kind, searched with one potential, a second search with twice the tries found a path more than 0.1 eV lower, or one with no barrier, in 16, where barriers averaged 0.9 eV. Three slower ones hadn't ended, and neither search can find a mechanism that wasn't among its routes.", "On our structures, mostly of non-metals, VASP's single points repeated 133 of r²SCAN+rVV10's barriers to 0.008 eV on average (1% of their mean size), and 159 reaction energies to 0.012 eV (1%). A finer k-mesh moved such values by under 0.01 eV on average (under 1%), and by 0.17 eV at most.", "Energies are electronic ones, extrapolated to no smearing, with no zero-point, thermal or entropy terms and no spin–orbit coupling. They hold for this slab and coverage, and the slab's size wasn't varied for this case."], "reacting_bonds": {"site_and_mechanism": "at an NH₂ bonded to one Si, with that group's own hydrogen", "bonds_to_form": ["H137–N177", "Si160–N134"], "bonds_to_break": ["N134–H137"], "bonds_free_to_break_or_stay": ["Si160–N177"]}, "outcome": "One saddle was found on the path.", "values": [{"quantity": "barrier", "definition": "The energy of the saddle less that of the adsorbed complex. The path itself starts 0.05 eV above the latter, and no barrier between those two was calculated.", "eV": {"r²SCAN+rVV10": 2.1, "CCSD(T) on a cluster": 2.19, "HSE06-D3(BJ)": 2.15, "rev-vdW-DF2": 2.06, "RPBE": 2.57, "ωB97M-V": 2.15}, "agreement": "The slab's 4 methods with dispersion span 0.09 eV, or 4% of r²SCAN+rVV10's value.", "zero_point_term_to_add_eV": {"r²SCAN+rVV10": -0.03}}, {"quantity": "saddle's energy from the gas", "definition": "The energy of the saddle less that of the reactants apart. It's negative where the saddle lies below the gas's level.", "eV": {"r²SCAN+rVV10": 1.46, "CCSD(T) on a cluster": 1.5, "HSE06-D3(BJ)": 1.4, "rev-vdW-DF2": 1.51, "RPBE": 2.98, "ωB97M-V": 1.47}, "agreement": "The slab's 4 methods with dispersion agree on the sign, and span 0.11 eV, or 8% of r²SCAN+rVV10's value. RPBE, without dispersion, has the same sign as r²SCAN+rVV10."}, {"quantity": "reverse barrier", "definition": "The energy of the saddle less that of the path's end.", "eV": {"r²SCAN+rVV10": 2.14, "CCSD(T) on a cluster": 2.23, "HSE06-D3(BJ)": 2.28, "rev-vdW-DF2": 2.11, "RPBE": 2.43, "ωB97M-V": 2.19}, "agreement": "The slab's 4 methods with dispersion span 0.17 eV, or 8% of r²SCAN+rVV10's value.", "zero_point_term_to_add_eV": {"r²SCAN+rVV10": -0.03}}, {"quantity": "largest rise", "definition": "Each method's own largest rise from one state to a later one, between the reactants and the products, among the states that it calculated. In r²SCAN+rVV10 it's from the adsorbed complex to the saddle.", "eV": {"r²SCAN+rVV10": 2.1, "CCSD(T) on a cluster": 2.19, "HSE06-D3(BJ)": 2.15, "rev-vdW-DF2": 2.06, "RPBE": 2.98, "ωB97M-V": 2.15}, "agreement": "The slab's 4 methods with dispersion span 0.09 eV, or 4% of r²SCAN+rVV10's value.", "zero_point_term_to_add_eV": {"r²SCAN+rVV10": -0.03}}, {"quantity": "adsorption energy", "definition": "The energy of the adsorbed complex less that of the reactants apart. It's negative where the gas binds, before it reacts. Only places near the reacting sites were searched.", "eV": {"r²SCAN+rVV10": -0.64, "CCSD(T) on a cluster": -0.69, "HSE06-D3(BJ)": -0.74, "rev-vdW-DF2": -0.55, "RPBE": 0.41, "ωB97M-V": -0.68}, "agreement": "The slab's 4 methods with dispersion agree on the sign, and span 0.19 eV, or 30% of r²SCAN+rVV10's value. RPBE, without dispersion, has the opposite sign to r²SCAN+rVV10."}, {"quantity": "reaction energy", "definition": "The energy of the products apart less that of the reactants apart. It's negative where the step releases energy. The surface after was relaxed from this path's end, and may not be in its lowest form.", "eV": {"r²SCAN+rVV10": -0.18, "CCSD(T) on a cluster": -0.21, "HSE06-D3(BJ)": -0.31, "rev-vdW-DF2": -0.16, "RPBE": 0.28, "ωB97M-V": -0.2}, "agreement": "The slab's 4 methods with dispersion agree on the sign, and span 0.15 eV, or 83% of r²SCAN+rVV10's value. RPBE, without dispersion, has the opposite sign to r²SCAN+rVV10."}, {"quantity": "reaction energy before anything leaves", "definition": "The energy of the path's end less that of the reactants apart.", "eV": {"r²SCAN+rVV10": -0.68, "CCSD(T) on a cluster": -0.73, "HSE06-D3(BJ)": -0.87, "rev-vdW-DF2": -0.59, "RPBE": 0.55, "ωB97M-V": -0.72}, "agreement": "The slab's 4 methods with dispersion agree on the sign, and span 0.28 eV, or 41% of r²SCAN+rVV10's value. RPBE, without dispersion, has the opposite sign to r²SCAN+rVV10."}, {"quantity": "desorption energy of what leaves", "definition": "The energy of the products apart less that of the path's end. It includes the surface's relaxation afterwards, and no barrier to it was searched for.", "eV": {"r²SCAN+rVV10": 0.5, "CCSD(T) on a cluster": 0.52, "HSE06-D3(BJ)": 0.57, "rev-vdW-DF2": 0.44, "RPBE": -0.27, "ωB97M-V": 0.52}, "agreement": "The slab's 4 methods with dispersion agree on the sign, and span 0.13 eV, or 26% of r²SCAN+rVV10's value. RPBE, without dispersion, has the opposite sign to r²SCAN+rVV10."}], "rate_constants": {"about": "log₁₀ of rates in s⁻¹ over one saddle at one site, by harmonic transition-state theory. Each takes its method's energies, and r²SCAN+rVV10's quantum vibrations of the atoms that the zero-point terms cover, with those under 50 cm⁻¹ raised to that. The spread is that of the methods with dispersion. It isn't the whole error, since tunnelling, other paths, anharmonic motion and the other atoms' entropy are left out. None is given where a barrier is too low for the theory, or from a molecule that the method binds by under 3kT. They haven't been checked against measurements, and aren't rates of growth or etching.", "tables": [{"of": "From the adsorbed complex over the saddle. The molecule can desorb instead, so this doesn't rank gases by how readily they react.", "rates": [{"celsius": 100, "log10_per_second": {"r²SCAN+rVV10": -16.4, "CCSD(T) on a cluster": -17.6, "HSE06-D3(BJ)": -17.0, "rev-vdW-DF2": -15.9, "RPBE": null, "ωB97M-V": -17.1}, "spread_in_decades": 1.7}, {"celsius": 200, "log10_per_second": {"r²SCAN+rVV10": -10.6, "CCSD(T) on a cluster": -11.5, "HSE06-D3(BJ)": -11.0, "rev-vdW-DF2": -10.1, "RPBE": null, "ωB97M-V": -11.1}, "spread_in_decades": 1.4}, {"celsius": 300, "log10_per_second": {"r²SCAN+rVV10": -6.8, "CCSD(T) on a cluster": -7.5, "HSE06-D3(BJ)": -7.1, "rev-vdW-DF2": -6.4, "RPBE": null, "ωB97M-V": -7.2}, "spread_in_decades": 1.1}, {"celsius": 400, "log10_per_second": {"r²SCAN+rVV10": -4.1, "CCSD(T) on a cluster": -4.7, "HSE06-D3(BJ)": -4.4, "rev-vdW-DF2": -3.8, "RPBE": null, "ωB97M-V": -4.5}, "spread_in_decades": 0.9}]}, {"of": "Backwards from the path's end over the saddle. The molecule can desorb instead, so this doesn't rank gases by how readily they react.", "rates": [{"celsius": 100, "log10_per_second": {"r²SCAN+rVV10": -16.8, "CCSD(T) on a cluster": -18.0, "HSE06-D3(BJ)": -18.7, "rev-vdW-DF2": -16.4, "RPBE": null, "ωB97M-V": -17.5}, "spread_in_decades": 2.3}, {"celsius": 200, "log10_per_second": {"r²SCAN+rVV10": -10.9, "CCSD(T) on a cluster": -11.8, "HSE06-D3(BJ)": -12.3, "rev-vdW-DF2": -10.5, "RPBE": null, "ωB97M-V": -11.4}, "spread_in_decades": 1.8}, {"celsius": 300, "log10_per_second": {"r²SCAN+rVV10": -7.0, "CCSD(T) on a cluster": -7.7, "HSE06-D3(BJ)": -8.2, "rev-vdW-DF2": -6.7, "RPBE": null, "ωB97M-V": -7.4}, "spread_in_decades": 1.5}, {"celsius": 400, "log10_per_second": {"r²SCAN+rVV10": -4.2, "CCSD(T) on a cluster": -4.9, "HSE06-D3(BJ)": -5.3, "rev-vdW-DF2": -4.0, "RPBE": null, "ωB97M-V": -4.6}, "spread_in_decades": 1.3}]}]}, "notes": ["A separate search over sites and conformers found no product of this equation alone that lies more than 0.05 eV below this path's."], "states": {"about": "All of these are r²SCAN+rVV10's, unless a key names another method. An atom's number is its place in the cell, and a bonded neighbour is any atom within about 1.3 times the sum of the covalent radii, which at a saddle can be a mere contact. Energies count from the surface before the step, with any arriving gas far away. An imaginary wavenumber is from DFT's curvature along a direction that the optimiser's model gave, so its size is a lower limit. Stiff vibrations are the harmonic ones above 1300 cm⁻¹, of the atoms around the reacting bonds alone. A slab's gap and edges are those of the whole thin slab at its k-points, surface states and underside included, so they aren't the material's own. Where a molecule has no bound empty level, its LUMO is a state of its box. The dipole is the whole cell's, and is positive where its positive end is on top.", "in_order": [{"state": "the surface before the step", "is": "a minimum", "lengths_Å": {"N134–H137": 1.01}, "stiff_vibrations_per_cm": [1536, 3524, 3625], "bonded_neighbours_Å": {"N134": "H140 1.01, H137 1.01, Si86 1.73", "H137": "N134 1.01"}, "bader_charges_e": {"N134": -1.57, "H137": 0.36}, "gap_eV": {"r²SCAN+rVV10": 3.73, "HSE06-D3(BJ)": 4.21}, "band_edges_from_the_vacuum_eV": {"r²SCAN+rVV10": {"highest_filled": -4.25, "lowest_empty": -0.52}, "HSE06-D3(BJ)": {"highest_filled": -4.84, "lowest_empty": -0.63}}, "dipole_e_Å": 0.76}, {"state": "the arriving gas", "is": "a molecule of Si₂C₆H₁₉N", "lengths_Å": {"Si160–N177": 1.73}, "bonded_neighbours_Å": {"Si160": "N177 1.73, C165 1.87, C169 1.87, C161 1.87", "N177": "H187 1.01, Si160 1.73, Si174 1.73"}, "bader_charges_e": {"Si160": 3.02, "N177": -1.99}, "homo_lumo_gap_eV": {"r²SCAN+rVV10": 5.46, "HSE06-D3(BJ)": 5.78}}, {"state": "the adsorbed complex", "is": "a minimum off the path, the lowest that was found with the gas whole, which may lie at another site", "energy_eV": -0.64, "lengths_Å": {"Si160–N177": 1.73, "H187–N142": 2.33, "H186–H154": 1.99}, "bonded_neighbours_Å": {"N142": "H146 1.01, H148 1.02, Si88 1.74", "H154": "N151 1.01", "Si160": "N177 1.73, C161 1.87, C165 1.87, C169 1.87", "N177": "H187 1.02, Si174 1.73, Si160 1.73", "H186": "C176 1.09", "H187": "N177 1.02"}, "bader_charges_e": {"N142": -1.56, "H154": 0.38, "Si160": 3.02, "N177": -2.01, "H186": 0.0, "H187": 0.4, "sum over the atoms from the gas": -0.02}, "gap_eV": {"r²SCAN+rVV10": 3.74, "HSE06-D3(BJ)": 4.19}, "dipole_e_Å": 0.6}, {"state": "the path's start", "is": "a minimum", "energy_eV": -0.59, "lengths_Å": {"H137–N177": 2.36, "Si160–N134": 3.85, "N134–H137": 1.01, "Si160–N177": 1.74}}, {"state": "the saddle", "is": "a saddle", "energy_eV": 1.46, "lengths_Å": {"H137–N177": 1.1, "Si160–N134": 2.29, "N134–H137": 1.65, "Si160–N177": 1.91}, "angles_deg": {"N134–H137–N177": 134, "Si160–N177–H137": 85, "H137–N134–Si160": 62, "N177–Si160–N134": 74}, "imaginary_wavenumber_per_cm": 257, "bonded_neighbours_Å": {"N134": "H140 1.02, Si86 1.70, Si160 2.29", "H137": "N177 1.10", "Si160": "C165 1.87, C161 1.88, C169 1.92, N177 1.91, N134 2.29", "N177": "H187 1.03, H137 1.10, Si174 1.80, Si160 1.91"}, "bader_charges_e": {"N134": -1.83, "H137": 0.48, "Si160": 2.97, "N177": -1.79}, "gap_eV": {"r²SCAN+rVV10": 3.54, "HSE06-D3(BJ)": 4.01}, "dipole_e_Å": 0.75}, {"state": "the path's end", "is": "a minimum", "energy_eV": -0.68, "lengths_Å": {"H137–N177": 1.02, "Si160–N134": 1.72, "N134–H137": 4.95, "Si160–N177": 5.17}, "bonded_neighbours_Å": {"N134": "H140 1.03, Si86 1.72, Si160 1.72", "H137": "N177 1.02", "Si160": "N134 1.72, C169 1.87, C165 1.87, C161 1.87", "N177": "H187 1.01, H137 1.02, Si174 1.72"}, "bader_charges_e": {"N134": -2.06, "H137": 0.41, "Si160": 3.03, "N177": -1.6}, "gap_eV": {"r²SCAN+rVV10": 3.83, "HSE06-D3(BJ)": 4.35}, "dipole_e_Å": 0.42}, {"state": "the surface after the step", "is": "a minimum", "lengths_Å": {"Si160–N134": 1.72}, "bonded_neighbours_Å": {"N134": "H140 1.03, Si86 1.72, Si160 1.72", "Si160": "N134 1.72, C169 1.87, C165 1.87, C161 1.88"}, "bader_charges_e": {"N134": -2.06, "Si160": 3.03}, "gap_eV": {"r²SCAN+rVV10": 3.79, "HSE06-D3(BJ)": 4.29}, "band_edges_from_the_vacuum_eV": {"r²SCAN+rVV10": {"highest_filled": -4.43, "lowest_empty": -0.64}, "HSE06-D3(BJ)": {"highest_filled": -5.02, "lowest_empty": -0.74}}, "dipole_e_Å": 0.61}, {"state": "the leaving gas", "is": "a molecule of SiC₃H₁₁N", "lengths_Å": {"H137–N177": 1.01}, "stiff_vibrations_per_cm": [1585, 3559, 3644], "bonded_neighbours_Å": {"H137": "N177 1.01", "N177": "H137 1.01, H187 1.01, Si174 1.73"}, "bader_charges_e": {"H137": 0.37, "N177": -1.55}, "homo_lumo_gap_eV": {"r²SCAN+rVV10": 5.62, "HSE06-D3(BJ)": 6.0}}]}, "structures": {"about": "Positions in Å of the reacting groups and the atoms that hold them, with the vacuum along +z. The slab is periodic in its plane, so two bonded atoms may be printed a cell apart. The minima and saddles are r²SCAN+rVV10's.", "the path's start": "Si86 1.54 9.81 13.02; N134 2.10 8.97 14.41; H137 2.05 9.45 15.31; H140 1.83 8.00 14.50; Si160 3.64 8.93 17.94; C161 3.80 7.39 16.89; H162 3.93 7.64 15.84; H163 4.67 6.82 17.21; H164 2.92 6.74 16.98; C165 4.99 10.14 17.48; H166 4.92 10.43 16.43; H167 5.98 9.70 17.63; H168 4.95 11.05 18.09; C169 3.81 8.43 19.73; H170 3.08 7.67 20.00; H171 3.66 9.28 20.41; H172 4.80 8.02 19.93; C173 -0.64 10.54 17.19; Si174 0.49 9.30 18.01; C175 0.16 7.58 17.38; C176 0.15 9.33 19.86; N177 2.13 9.75 17.65; H178 -0.46 11.55 17.57; H179 -1.69 10.31 17.38; H180 -0.50 10.58 16.11; H181 0.35 7.50 16.31; H182 0.78 6.83 17.89; H183 -0.88 7.31 17.55; H184 -0.90 9.09 20.07; H185 0.35 10.32 20.28; H186 0.77 8.61 20.39; H187 2.25 10.76 17.59", "the saddle": "Si86 1.52 9.77 13.09; N134 1.82 8.97 14.57; H137 0.78 9.84 15.51; H140 1.59 7.99 14.43; Si160 2.31 9.16 16.80; C161 1.72 7.37 16.86; H162 2.36 6.77 16.21; H163 1.76 6.97 17.88; H164 0.70 7.26 16.49; C165 4.07 9.48 16.29; H166 4.18 10.36 15.66; H167 4.41 8.62 15.70; H168 4.73 9.60 17.15; C169 2.49 9.55 18.67; H170 1.60 9.37 19.28; H171 2.81 10.58 18.85; H172 3.28 8.91 19.06; C173 -1.94 11.43 16.56; Si174 -0.55 10.64 17.53; C175 -1.11 8.98 18.14; C176 -0.08 11.82 18.89; N177 0.88 10.38 16.46; H178 -1.75 12.48 16.36; H179 -2.85 11.37 17.17; H180 -2.15 10.91 15.62; H181 -1.41 8.33 17.31; H182 -0.35 8.45 18.72; H183 -1.98 9.11 18.79; H184 -0.97 12.11 19.44; H185 0.36 12.73 18.47; H186 0.64 11.40 19.61; H187 1.24 11.28 16.13", "the path's end": "Si86 1.53 9.81 13.05; N134 1.99 8.88 14.41; H137 -2.55 10.41 15.66; H140 1.88 7.90 14.13; Si160 2.01 8.96 16.13; C161 0.30 8.90 16.90; H162 -0.22 7.99 16.59; H163 0.36 8.89 17.99; H164 -0.32 9.76 16.62; C165 2.95 7.45 16.72; H166 3.96 7.43 16.31; H167 2.44 6.54 16.38; H168 3.01 7.40 17.81; C169 2.89 10.49 16.76; H170 2.88 10.50 17.85; H171 2.40 11.41 16.42; H172 3.93 10.51 16.44; C173 -5.56 11.10 17.43; Si174 -3.80 10.50 17.67; C175 -3.77 8.62 17.63; C176 -3.20 11.11 19.33; N177 -2.71 11.03 16.44; H178 -5.62 12.19 17.49; H179 -6.23 10.71 18.20; H180 -5.96 10.81 16.46; H181 -4.20 8.23 16.71; H182 -2.75 8.25 17.71; H183 -4.35 8.20 18.46; H184 -3.87 10.81 20.14; H185 -3.14 12.20 19.34; H186 -2.21 10.72 19.55; H187 -2.78 11.97 16.09"}, "run_times": ["search for the step's paths with the learned potential PET-MAD and D3(BJ) (187 atoms): 6,525 s on 16 vCPUs (Intel Xeon).", "first guesses at the step's saddles with the learned potential PET-MAD and D3(BJ) (187 atoms): 770 s on 16 vCPUs (AMD EPYC).", "searches for saddles and their ends with a learned potential, and not DFT, 3 runs (187 atoms): 44 to 726 s each on one shared H100.", "turning groups about their bonds, with no energies: 4 s on 4 vCPUs (AMD EPYC).", "relaxations with a learned potential, and not DFT, 2 runs (171 to 187 atoms): 38 to 48 s each on one shared H100.", "checks of the proposed structures with the learned potential PET-MAD and D3(BJ), 2 runs (187 atoms): 120 to 491 s each on 8 vCPUs (AMD EPYC).", "r²SCAN+rVV10 relaxation in our DFT code, with the learned potential PET-MAD choosing the steps, 11 runs (159 to 187 atoms): 34 to 125 s each on 16 vCPUs (AMD EPYC, AMD EPYC 9755, Intel Xeon, Intel Xeon 6975P-C).", "r²SCAN+rVV10 single point in our DFT code, with a search for lower electronic states, 14 runs (159 to 187 atoms): 47 to 209 s each on 16 vCPUs (AMD EPYC, Intel Xeon).", "r²SCAN+rVV10 relaxation of a molecule in our DFT code, with the learned potential PET-MAD choosing the steps, 3 runs (16 to 28 atoms): 52 to 118 s each on 8 vCPUs (AMD EPYC, Intel Xeon).", "r²SCAN+rVV10 single point of a molecule in our DFT code, with a search for lower electronic states, 3 runs (16 to 28 atoms): 41 to 64 s each on 8 vCPUs (AMD EPYC, Intel Xeon).", "r²SCAN+rVV10 search for saddles and their ends in our DFT code, with the learned potential PET-MAD choosing the steps (187 atoms): 3,096 s on 16 vCPUs (AMD EPYC 9755).", "search for the lowest product with the learned potential PET-MAD and D3(BJ) (187 atoms): 999 s on 16 vCPUs (AMD EPYC).", "rev-vdW-DF2 single point of a molecule in our DFT code, with a search for lower electronic states, 2 runs (16 to 28 atoms): 48 to 65 s each on 8 vCPUs (Intel Xeon).", "RPBE single point of a molecule in our DFT code, with a search for lower electronic states, 2 runs (16 to 28 atoms): 25 to 36 s each on 8 vCPUs (Intel Xeon).", "HSE06-D3(BJ) single point of a molecule in our DFT code, with a search for lower electronic states (28 atoms): 31 s on 16 vCPUs (AMD EPYC).", "ωB97M-V single point of a molecule in our DFT code, with a search for lower electronic states (28 atoms): 66 s on 16 vCPUs (AMD EPYC).", "HSE06-D3(BJ) single point of a molecule in our DFT code, with a search for lower electronic states (16 atoms): 70 s on 8 vCPUs (Intel Xeon).", "ωB97M-V single point of a molecule in our DFT code, with a search for lower electronic states (16 atoms): 163 s on 8 vCPUs (Intel Xeon).", "rev-vdW-DF2 single point in our DFT code, with a search for lower electronic states (159 atoms): 31 s on 16 vCPUs (AMD EPYC).", "RPBE single point in our DFT code, with a search for lower electronic states (159 atoms): 21 s on 16 vCPUs (AMD EPYC).", "HSE06-D3(BJ) single point in our DFT code, with a search for lower electronic states (159 atoms): 18 s on one H200.", "ωB97M-V single point in our DFT code, with a search for lower electronic states (159 atoms): 23 s on one H200.", "rev-vdW-DF2 single points on 4 structures in our DFT code, with a search for lower electronic states (187 atoms): 280 s on 16 vCPUs (AMD EPYC).", "RPBE single points on 4 structures in our DFT code, with a search for lower electronic states (187 atoms): 127 s on 16 vCPUs (AMD EPYC).", "HSE06-D3(BJ) single points on 4 structures in our DFT code, with a search for lower electronic states (187 atoms): 1,269 s on 16 vCPUs (AMD EPYC).", "ωB97M-V single points on 4 structures in our DFT code, with a search for lower electronic states (187 atoms): 2,156 s on 16 vCPUs (AMD EPYC).", "r²SCAN+rVV10 force constants by finite differences in our DFT code, 5 runs (159 to 187 atoms): 237 to 2,842 s each on 16 vCPUs (AMD EPYC, Intel Xeon).", "r²SCAN+rVV10 force constants by finite differences in our DFT code, 2 runs (16 to 28 atoms): 221 to 1,603 s each on 8 vCPUs (Intel Xeon).", "single points of a molecule or a capped cluster in HSE06-D3(BJ), ωB97M-V, r²SCAN+rVV10, in a triple-zeta basis, in our DFT code, 7 runs (7 to 35 atoms): 5 to 34 s each on 8 vCPUs (AMD EPYC, Intel Xeon).", "CCSD(T) of a molecule or a capped cluster in a triple-zeta basis, with MP2 in a quadruple-zeta one, in our DFT code, 2 runs (7 to 16 atoms): 8 to 29 s each on 8 vCPUs (AMD EPYC).", "CCSD(T) of a molecule or a capped cluster in a triple-zeta basis, with MP2 in a quadruple-zeta one, in our DFT code, 2 runs (19 to 28 atoms): 57 to 555 s each on 16 vCPUs (AMD EPYC, Intel Xeon).", "CCSD(T) of a molecule or a capped cluster in a triple-zeta basis, with MP2 in a quadruple-zeta one, in our DFT code, 3 runs (35 atoms): 354 to 540 s each on 32 vCPUs (AMD EPYC 9755)."]}